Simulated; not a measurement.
{"formula": "Y2Sc2Ge2O", "space_group": "I4/mmm", "property": "electric field gradients and quadrupole couplings", "method": {"name": "r²SCAN", "program": "dft", "known_error": "In our tests on 74 crystals, none a known magnet or with a U, 83 quadrupole couplings lay typically 10% from the measured ones, but small ones can be far off, and in four salts with nearly degenerate d orbitals Fe's Mössbauer splittings were mostly 1.6 to 3 times too large."}, "notes": ["The gradients are for atoms at rest. Vzz is the tensor's principal value of largest size. A coupling is the size of eQVzz/h, for the isotope's tabulated quadrupole moment Q (Stone, IAEA, INDC(NDS)-0833, 2021).", "The gradients are those of the magnetic state, whose order, uneven filling of the orbitals or slight distortion can give a site a gradient or an asymmetry that the structure's symmetry forbids. Where it makes a site's atoms differ, the largest is given. An NQR line leaves out the hyperfine field of that order, which would split it.", "The remaining notes are on the crystal's structure and ground state.", "r²SCAN can give a metal moments that are too large, or that the real one lacks, and can choose the wrong order."], "caution": "Some of these results are doubtful; see the notes after them.", "structure": {"cell": {"a": 4.226, "c": 15.543}, "sites": [["Y", "4e", 0, 0, 0.1742], ["Sc", "4c", 0, 0.5, 0], ["Ge", "4e", 0, 0, 0.37], ["O", "2a", 0, 0, 0]], "relaxed_in": "r²SCAN", "starting_structure": "a guess, made by putting other elements into another crystal's structure, and relaxing or resizing it with learned potentials"}, "values": {"sites": {"Y": {"Vzz_1e21_V_per_m2": 1.18, "asymmetry": 0.0}, "Sc": {"Vzz_1e21_V_per_m2": -3.88, "asymmetry": 0.13, "Vzz_axis": "at right angles to c (towards a neighbouring O)", "isotope": "45Sc", "quadrupole_coupling_size_MHz": 20.6, "highest_NQR_line_MHz": 4.42}, "Ge": {"Vzz_1e21_V_per_m2": -0.63, "asymmetry": 0.0, "isotope": "73Ge", "quadrupole_coupling_size_MHz": 2.98, "highest_NQR_line_MHz": 0.497}, "O": {"Vzz_1e21_V_per_m2": 3.06, "asymmetry": 0.0, "isotope": "17O", "quadrupole_coupling_size_MHz": 1.89, "highest_NQR_line_MHz": 0.568}}}, "ground_state": {"method": "r²SCAN", "program": "dft", "energy_above_hull_meV_per_atom": 0, "magnetic_order": "ferromagnetic"}, "notes_on_the_results": {"notes": ["Among the atoms of Sc, Vzz lies along 2 different directions.", "At Y, Ge and O, a coarser mesh of k-points may change the gradient by up to a quarter, or by 0.04 × 10²¹ V/m² where it is small."]}, "run_times": {"this_property": ["r²SCAN single point with electric field gradients, 2 runs (7 atoms, spin-polarised): 23 s (1,600 k-points) and 39 s (3,087 k-points) on 16 vCPUs (AMD EPYC)."]}}